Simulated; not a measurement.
{"formula": "C10Cl8", "space_group": "P2_1/c", "property": "point defect", "of": {"defect": "F on Cl's site", "site": ["Cl", "4e", 0.2454, 0.5694, 0.2563]}, "method": {"name": "r²SCAN+rVV10 supercell at one k-point, searched from several starting structures in PBEsol, corrected for its size, and set against HSE06's band edges", "program": "VASP 6.6.1, with our DFT code for the band edges and the permittivity, and pydefect 0.10.1 for the correction"}, "notes": ["An electron that might trap itself beside it wasn't sought. Only the nearest neighbours are listed, so longer bonds may be left out. HSE06 often makes so wide a gap too narrow, by a few tenths of an eV or, in the widest, by over 2 eV, so levels may lie further from one edge or both than is given, and one just inside the true gap may be missed. The edges' error also passes into the formation energies of charged states, and of those with a shallow or localised carrier.", "The remaining notes are on the crystal's structure and ground state.", "In a crystal of molecules, the gap in r²SCAN+rVV10 was typically 35 to 45% narrower than by G₀W₀ in our tests."], "caution": "Some of these results are doubtful; see the notes after them.", "values": {"host_band_gap_eV": 2.91, "stable_charges": [0], "transition_levels": [], "formation_energy_with_fermi_level_at_valence_band_top_eV": {"0": 0.4}, "formation_energy_with_fermi_level_in_mid_gap_eV": 0.4, "growth_for_these_energies": {"chemical_potentials_from_elements_at_0_K_eV": {"F": -2.54, "Cl": -0.4}, "in_equilibrium_with": ["the phases into which the crystal would decompose, in its place", "elemental C", "solid C₂Cl₆ from the Materials Project", "solid CF₄ from the Materials Project"]}}, "structure": {"cell": {"a": 9.655, "b": 7.086, "c": 19.317, "beta": 111.02}, "sites": [["C", "4e", 0.0334, 0.1245, 0.2373], ["C", "4e", 0.0578, 0.1752, 0.1162], ["C", "4e", 0.0946, 0.6797, 0.4181], ["C", "4e", 0.1075, 0.1294, 0.316], ["C", "4e", 0.1248, 0.1243, 0.1924], ["C", "4e", 0.1238, 0.6185, 0.3006], ["C", "4e", 0.1855, 0.6376, 0.3769], ["C", "4e", 0.2596, 0.1053, 0.3477], ["C", "4e", 0.277, 0.0723, 0.2267], ["C", "4e", 0.3433, 0.0636, 0.3029], ["Cl", "4e", 0.0176, 0.1822, 0.3759], ["Cl", "4e", 0.1608, 0.2435, 0.5662], ["Cl", "4e", 0.1757, 0.7356, 0.5099], ["Cl", "4e", 0.2454, 0.5694, 0.2563], ["Cl", "4e", 0.3487, 0.1178, 0.4417], ["Cl", "4e", 0.3726, 0.6151, 0.4226], ["Cl", "4e", 0.3777, -0.0074, 0.1754], ["Cl", "4e", 0.4748, 0.4986, 0.156]], "relaxed_in": "r²SCAN+rVV10", "starting_structure": "a measured one from the Crystallography Open Database"}, "ground_state": {"method": "r²SCAN+rVV10", "program": "our DFT code", "energy_above_hull_meV_per_atom": 128, "magnetic_order": "none"}, "notes_on_the_results": {"notes": ["Charges from +2 to −2 were calculated, in a supercell of 144 atoms whose images lie 12.0 Å apart. There, at one mean-value k-point, away from Γ, VASP relaxed 16 defect structures with PBEsol, and then, with r²SCAN+rVV10, the best at each charge that the defect held. A relaxation stops, often at its first step in the second functional, once it is predicted to gain under 4 meV more in the first or 8 meV in the second, and that gain is counted. One that runs out of steps may have up to 50 meV left. The size correction (after Kumagai and Oba) uses a static permittivity of 2.4 to 4.3 by axis. Of three sites it is on the one that is lowest at a charge of 0, by 0.02 and 0.14 eV in PBEsol. Its other charges were started only there, and on another site its levels may differ. Of the eight sites that Cl has, only three were calculated.", "Aligned by the mean electrostatic potential, HSE06's valence-band top lies 0.35 eV below r²SCAN+rVV10's, and its conduction-band bottom 0.29 eV above r²SCAN+rVV10's, whose gap is 2.28 eV with the supercell's settings. Unless it is said below, a deep level stays put while those edges move, so its depth changes by that edge's shift.", "The defect is neutral at every Fermi level, with no level in the gap.", "At a charge of 0, it has 1 C at 1.35 Å, where Cl had 1 C at 1.72 Å, and lies 0.4 Å off the site.", "By these energies the crystal can't form from Cl₂ at 1000 K and 1 bar (−1.20 eV for Cl), so, of the growths that its competing phases allow, the one that needs the least of that gas is taken, whether or not it is the best. These energies put the crystal 128 meV per atom above its competing phases of other formulas, so it is taken as level with them, which narrows the chemical potentials' range or fixes them.", "No growth is in equilibrium with so unstable a crystal. Its own atoms' chemical potentials are on average 0.13 eV higher than those that are used, and one element's may be many times that, which would shift the formation energies, but not the levels."], "on_the_method": {"known_error": "This sort of defect wasn't checked systematically, but donors' levels deeper than 0.1 eV were 0.4 eV from measured ones on average, and anion vacancies' 0.6 eV; formation energies were 0.5 eV off for Schottky and Frenkel pairs, nearly all in halides, and a like calculation of neutral oxygen vacancies was 0.8 eV off."}}, "run_times": {"this_property": ["Our DFT code, r²SCAN single point, 2 runs (72 atoms): 8 s (8 k-points) and 27 s (36 k-points) on 16 vCPUs (Intel Xeon).", "Our DFT code, r²SCAN single point with band energies, 4 runs (72 atoms): from 30 s (18 k-points, bands at 4 k-points) to 74 s (8 k-points, bands at 38 k-points) on 16 vCPUs, summing to 3.6 min.", "Our DFT code, HSE06 single point with band energies (72 atoms, 4 k-points, bands at 3 k-points): 4.3 min on 32 vCPUs (Intel Xeon).", "Our DFT code, r²SCAN DFPT Γ-point phonons, permittivity and Born charges with their ground state (72 atoms, 12 k-points, further k-points of its own for the field's response): 8.0 min on 16 vCPUs (Intel Xeon).", "pydefect, finite-size charge corrections, 11 runs: 2 to 3 s each on 4 vCPUs (AMD EPYC), summing to 28 s.", "Its runs, timed or not, include those on the perfect crystal, and any on an element, but not those behind its hull of competing phases."]}}